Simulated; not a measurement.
{"formula": "La6CuSn2", "space_group": "P-62m", "property": "electric field gradients and quadrupole couplings", "method": {"name": "r²SCAN", "program": "dft", "known_error": "In our tests on 74 crystals, none a known magnet or with a U, 83 quadrupole couplings lay typically 10% from the measured ones, but small ones can be far off, and in four salts with nearly degenerate d orbitals Fe's Mössbauer splittings were mostly 1.6 to 3 times too large."}, "notes": ["The gradients are for atoms at rest. Vzz is the tensor's principal value of largest size. A coupling is the size of eQVzz/h, for the isotope's tabulated quadrupole moment Q (Stone, IAEA, INDC(NDS)-0833, 2021). A site's number counts its element's sites in the structure's order.", "Spin–orbit coupling is left out, which can move the gradients at and beside Sn. In our tests it moved some heavy elements' by next to nothing, and Bi's in Bi₂Se₃ by over half.", "The gradients are those of the magnetic state, whose order, uneven filling of the orbitals or slight distortion can give a site a gradient or an asymmetry that the structure's symmetry forbids. Where it makes a site's atoms differ, the largest is given. An NQR line leaves out the hyperfine field of that order, which would split it.", "The remaining notes are on the crystal's structure and ground state.", "r²SCAN can give a metal moments that are too large, or that the real one lacks, and can choose the wrong order."], "caution": "Some of these results are doubtful; see the notes after them.", "structure": {"cell": {"a": 8.422, "c": 4.646}, "sites": [["La", "3f", 0.4376, 0, 0], ["La", "3g", 0.7817, 0, 0.5], ["Cu", "1a", 0, 0, 0], ["Sn", "2d", "1/3", "2/3", 0.5]], "relaxed_in": "r²SCAN", "starting_structure": "a calculated one from the Alexandria database"}, "values": {"sites": {"La1": {"Vzz_1e21_V_per_m2": 12.6, "asymmetry": 0.6, "isotope": "139La", "quadrupole_coupling_size_MHz": 63.0, "highest_NQR_line_MHz": 13.0}, "La2": {"Vzz_1e21_V_per_m2": -11.8, "asymmetry": 0.33, "isotope": "139La", "quadrupole_coupling_size_MHz": 58.7, "highest_NQR_line_MHz": 12.4}, "Cu": {"Vzz_1e21_V_per_m2": 1.67, "asymmetry": 0.0, "Vzz_axis": "along c", "isotope": "63Cu", "quadrupole_coupling_size_MHz": 8.87, "highest_NQR_line_MHz": 4.44}, "Sn": {"Vzz_1e21_V_per_m2": -2.32, "asymmetry": 0.01}}}, "ground_state": {"method": "r²SCAN", "program": "dft", "energy_above_hull_meV_per_atom": 10, "magnetic_order": "ferromagnetic"}, "notes_on_the_results": {"notes": ["By Löwdin's projections, Cu's d orbitals hold 9.64 electrons, and dxy + dx²−y² − (dxz + dyz)/2 − dz² is +0.05, with z along the axis of Vzz. These counts move charge from anions to cations, so they compare only between sites with like neighbours, and to about 0.03 electron. A positive imbalance makes Vzz more positive, but uneven p orbitals, which aren't counted, often outweigh it.", "At La1, La2 and Sn, a coarser mesh of k-points may change the gradient by up to a quarter, or by 0.04 × 10²¹ V/m² where it is small."]}, "run_times": {"this_property": ["r²SCAN single point with electric field gradients, 2 runs (18 atoms, spin-polarised): 3.8 min (162 k-points) and 6.2 min (336 k-points) on 16 vCPUs (AMD EPYC).", "r²SCAN single point (18 atoms, 198 k-points, spin-polarised): 4.9 min on 16 vCPUs (AMD EPYC).", "Together these used 4.0 vCPU-hours."]}}